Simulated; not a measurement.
{"formula": "CsTi3O(PO4)(P2O7)2", "space_group": "Cm", "property": "band gap", "method": {"name": "HSE06, without phonons or spin–orbit coupling, but for the values that name the coupling", "program": "dft"}, "notes": ["HSE06's band edges were sought on its k-mesh, at points where the ground state's bands lie at or near their edges, and where its own levels pointed to a narrower gap. So a place that symmetry doesn't fix is usually taken from those bands, and is only rough.", "Coordinates of k are in the reciprocal axes of the conventional cell."], "values": {"band_gap_eV": 4.64, "gap_type": "indirect, but nearly direct", "valence_top_at": "near k = (0.51, 0.04, −0.03)", "conduction_bottom_at": "near k = (0.4, 0, 0.24)", "least_direct_gap_eV": 4.66, "least_direct_gap_at": "near k = (0.5, 0, −0.06)", "band_gap_with_spin_orbit_eV": 4.63}, "structure": {"cell": {"a": 9.378, "b": 14.194, "c": 6.338, "beta": 105.8}, "sites": [["Cs", "2a", -0.0006, 0, 0.002], ["Ti", "2a", 0.3319, 0, 0.6798], ["Ti", "4b", 0.2309, 0.3769, 0.3431], ["P", "2a", 0.4283, 0, 0.221], ["P", "4b", 0.0975, 0.185, 0.5246], ["P", "4b", 0.1338, 0.3537, 0.794], ["O", "2a", 0.3251, 0, 0.3718], ["O", "2a", 0.3287, 0, 0.9845], ["O", "2a", 0.7829, 0, 0.3394], ["O", "4b", 0.024, 0.4109, 0.2623], ["O", "4b", 0.0965, 0.2454, 0.7384], ["O", "4b", 0.1717, 0.2408, 0.3825], ["O", "4b", 0.1792, 0.0954, 0.6191], ["O", "4b", 0.2177, 0.3558, 0.0341], ["O", "4b", 0.2345, 0.3878, 0.6584], ["O", "4b", 0.4374, 0.3374, 0.4119], ["O", "4b", 0.4864, 0.0955, 0.7432]], "relaxed_in": "r²SCAN", "starting_structure": "a calculated one from the Materials Project"}, "ground_state": {"method": "r²SCAN", "program": "dft", "energy_above_hull_meV_per_atom": 0, "band_gap_eV": 3.34, "magnetic_order": "none"}, "notes_on_the_results": {"notes": ["At their nearest, the two edges' k-points lie 0.27 Å⁻¹ apart.", "The gap with spin–orbit coupling is HSE06's, less the 0.01 eV that the coupling takes from the gap in r²SCAN on this structure."], "on_the_method": {"known_error": "In our tests on 35 oxides of early transition metals to which it gave over 4 eV, HSE06's gap was always wider than the measured one, mostly an edge of absorption, by 1.0 eV on average."}}, "run_times": {"this_property": ["HSE06 single point with band energies (28 atoms, 12 k-points, bands at 6 k-points): 52 s on 16 vCPUs (AMD EPYC).", "r²SCAN+SOC single point with band energies (28 atoms, 24 k-points, with a search for the band edges over many further k-points): 93 s on 16 vCPUs (AMD EPYC).", "Together these used 39 vCPU-minutes.", "Of these, the runs added for a study of the band edges with spin–orbit coupling (methods run: r²SCAN+SOC) used 25 vCPU-minutes.", "A calculation may also rest on runs that weren't added for it."]}}